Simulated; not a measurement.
{"formula": "Ti4InC2S", "space_group": "P-6m2", "property": "relaxed structure and formation energy", "method": {"name": "r²SCAN", "program": "dft", "known_error": "On alloys and other crystals with few anions or none in our tests, it missed measured formation enthalpies by 0.05 eV per atom and volumes by 1.5% on average. Its competing phases and elements may have used any of our builds. Put on one zero, their energies agreed within 0.13 meV per atom in nine of ten, but about one magnetic run in fifty ended in another state."}, "notes": ["A learned potential took the relaxation's first steps, and DFT finished it. No distortion of lower symmetry was looked for, except any that an order of spins or orbitals brings, so the crystal may be unstable against one.", "The hull is built from a list of measured and predicted phases of these elements, in the same method. Most of those were relaxed by a learned potential and then loosely by DFT, which in a few left the potential's cell as it was.", "In our tests the cohesive energies of 22 transition metals missed by 0.4 eV per atom on average, and a compound carries its elements' errors in proportion.", "The states at the Fermi level are averaged over about 0.1 eV.", "A label such as Ti1 counts that element's sites, in the structure's order.", "Our list of phases has no other structure of this formula, so none was compared."], "values": {"formation_energy_eV_per_atom": -1.112, "energy_above_hull_meV_per_atom": 0, "cohesive_energy_eV_per_atom": 6.03, "band_gap_eV": 0.0, "states_at_fermi_level_per_eV_per_atom": 0.26, "unenhanced_sommerfeld_coefficient_mJ_per_K2_per_mol_of_atoms": 0.61, "density_g_per_cm3": 5.47, "volume_Å3_per_atom": 13.75, "magnetic_order": "none", "dimensions_of_bonding": 3, "is_polar": false, "nearest_neighbours_Å": {"Ti–C": 2.12, "Ti–S": 2.5, "Ti–In": 3.02}, "neighbours": {"Ti1": "3 C at 2.16 Å, 3 S at 2.50 Å and 10 Ti (3 at 2.88, 6 at 3.17 and 1 at 3.40 Å) [TiC₃S₃ octahedron, angles 79 to 94°]", "Ti2": "3 C at 2.12 Å, 9 Ti (3 at 2.88 and 6 at 3.17 Å) and 3 In at 3.02 Å", "In": "6 Ti at 3.02 Å and 6 In at 3.17 Å [anticuboctahedron]", "C": "6 Ti (3 at 2.12 and 3 at 2.16 Å)", "S": "6 Ti at 2.50 Å"}, "lowest_mixture_of_other_formulas": [{"formula": "Ti2InC", "space_group": "P6_3/mmc", "share_of_atoms": 0.5, "formation_energy_eV_per_atom": -0.794, "structure_is_from": "the Materials Project"}, {"formula": "Ti2CS", "space_group": "P6_3/mmc", "share_of_atoms": 0.5, "formation_energy_eV_per_atom": -1.427, "structure_is_from": "the Materials Project"}], "energy_above_that_mixture_meV_per_atom": -2}, "structure": {"cell": {"a": 3.166, "c": 12.671}, "sites": [["Ti", "2g", 0, 0, 0.3659], ["Ti", "2h", "1/3", "2/3", 0.1902], ["In", "1a", 0, 0, 0], ["C", "2i", "2/3", "1/3", 0.2754], ["S", "1d", "1/3", "2/3", 0.5]], "relaxed_in": "r²SCAN", "before_relaxation": {"source": "a calculated one from the Open Quantum Materials Database", "space_group": "P-6m2", "cell": {"a": 3.173, "c": 12.693}, "sites": [["Ti", "2g", 0, 0, 0.3659], ["Ti", "2h", "1/3", "2/3", 0.1899], ["In", "1a", 0, 0, 0], ["C", "2i", "2/3", "1/3", 0.275], ["S", "1d", "1/3", "2/3", 0.5]]}}, "notes_on_the_results": {"notes": ["Through its 3 C and 3 S, Ti1 shares a face with 1 Ti, edges with 9 Ti, and corners with 9 Ti (Ti–C/S–Ti 137 to 178°). Through its 3 C, Ti2 shares edges with 3 Ti, and corners with 9 Ti (Ti–C–Ti 96 to 178°). That count leaves out In.", "The formation energy is relative to ω-Ti (lower in r²SCAN than its usual form), tetragonal In, graphite and orthorhombic S₈.", "No lower state came from starting with parallel spins."]}, "run_times": {"relaxation_and_ground_state": ["The learned potential PET-MAD, first guess at the structure, which DFT may not use (8 atoms): 14 s on 4 vCPUs (AMD EPYC).", "r²SCAN single point, 5 runs (8 atoms): from 7 s (363 k-points, light settings) to 17 s (1,024 k-points) on 4 vCPUs (AMD EPYC), summing to 54 s.", "r²SCAN relaxation (8 atoms, 432 k-points, 5 steps): 17 s on 4 vCPUs (AMD EPYC).", "r²SCAN relaxation (8 atoms, 1,024 k-points, 4 steps): 11 s on 16 vCPUs (AMD EPYC).", "r²SCAN single point with band energies (8 atoms, 441 k-points, bands at 204 k-points): 21 s on 4 vCPUs (AMD EPYC).", "Together these used 10 vCPU-minutes."]}}